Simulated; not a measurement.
{"formula": "Tb4GaSbS9", "space_group": "Aea2", "property": "the band gap in LAK, TASK, mTASK or HLE17, semilocal stand-ins for a hybrid", "method": {"name": "a meta-GGA made for gaps, starting from the crystal as relaxed in r²SCAN", "program": "VASP 6.6.1", "settings": {"functional": "LAK"}, "run_in": "LAK", "in_general": "Each meta-GGA is self-consistent on the ground state's structure and magnetic order, without spin–orbit coupling. Against measured gaps, our mean signed errors for s–p semiconductors and for insulators over 4.5 eV were: TASK +0.1 and −0.5 eV, mTASK +0.4 and +0.5, LAK −0.2 and −2.4, HLE17 −0.3 and −1.7, and r²SCAN −0.6 and −2.5. All were low for oxides with empty d shells, and TASK averaged −0.7 in oxides and fluorides. VASP gives the levels, and our own scripts find the band edges. Any check in GPAW calls Libxc through a wrapper of our own for LAK and HLE17, and makes some of its PAW files afresh.", "caveats": ["Our PAW files hold the 4f electrons of Tb in the core, as those of a trivalent ion, so its 4f moments and levels are left out unless a method treats that shell by name."]}, "structure": {"cell": {"a": 13.535, "b": 13.895, "c": 14.151}, "sites": [["Tb", "8b", 0.0997, 0.1719, 0], ["Tb", "8b", 0.104, 0.1096, 0.4526], ["Tb", "8b", 0.1857, 0.1661, 0.7187], ["Tb", "8b", 0.1878, 0.3904, 0.4916], ["Ga", "8b", 0.0906, 0.3949, 0.2272], ["Sb", "8b", 0.114, 0.4207, 0.7635], ["S", "4a", 0, 0, 0.0078], ["S", "4a", 0, 0, 0.6349], ["S", "8b", 0.0125, 0.1927, 0.8199], ["S", "8b", 0.0694, 0.2538, 0.5751], ["S", "8b", 0.0816, 0.0941, 0.2561], ["S", "8b", 0.0997, 0.4093, 0.9361], ["S", "8b", 0.1886, 0.3011, 0.1324], ["S", "8b", 0.1972, 0.4867, 0.3154], ["S", "8b", 0.2444, 0.2324, 0.3868], ["S", "8b", 0.2466, 0.0579, 0.0711]], "relaxed_in": "r²SCAN", "starting_structure": "a measured one from the Crystallography Open Database"}, "values": {"band_gap_in_LAK_in_eV": 2.85, "excess_of_the_least_direct_gap_over_the_band_gap_in_LAK_in_eV": 0.06}, "notes_on_the_results": {"notes": ["Band gap in LAK, by VASP, on the structure that r²SCAN gave: 2.85 eV, indirect, from a point near k = (0.35, 0.02, 0) to the zone-boundary point k = (0, 0, 1). The least direct gap is 2.91 eV, at the zone-boundary point k = (0, 0, 1). Here k is in the reciprocal axes of the conventional cell.", "Band gap in r²SCAN itself, by our DFT code in the ground state: 2.60 eV, indirect, from a point near k = (0.35, 0.03, 0) to the zone-boundary point k = (0, 0, 1)."]}, "run_times": {"this_calculation": ["VASP, LAK ground state and band-edge search (60 atoms, 8 k-points): 2.8 h on 16 vCPUs (AMD EPYC)."]}}